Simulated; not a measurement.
{"formula": "Sr4MnTiO8", "space_group": "Cmmm", "property": "electronic permittivity and Born charges", "method": {"name": "HSE06 perturbation theory, with the ions held, on the structure from r²SCAN+U (U = 1.7 eV on Mn and 1.4 eV on Ti), in its magnetic order and averaged over that order's domains", "program": "dft", "known_error": "In our tests of HSE06 on 15 magnetic insulators, beside four in which it gave no value or didn't finish, the electronic permittivity was typically 6% from the measured one, and no crystal's mean error was much over 10%, except in two compounds of Eu, whose values were 20 and 51% too high."}, "notes": ["The indices and the reflectance, at normal incidence, hold well below the gap and above the vibrations, and the polarisability is by Clausius and Mossotti's relation. A single permittivity is a mean over directions, and the single index and the reflectance follow from the mean electronic permittivity. The principal indices are listed lowest first, and the birefringence is their spread.", "Tensors have x along a and y in the plane of a and b, and a Born tensor is that of the atom at its site's listed position, with a row for each direction of the field. An element's sites are numbered in the structure's order.", "The structure's stability wasn't tested in HSE06.", "The remaining notes are on the crystal's structure and ground state.", "In our tests on oxides, the gap in r²SCAN with a U missed measured ones by 0.5 eV on average, and was about as often too wide as too narrow.", "r²SCAN+U can choose the wrong magnetic order, or give one to a crystal that really has none."], "structure": {"cell": {"a": 5.424, "b": 12.557, "c": 5.423}, "sites": [["Sr", "4i", 0, 0.3544, 0], ["Sr", "4j", 0, 0.1445, 0.5], ["Mn", "2a", 0, 0, 0], ["Ti", "2c", 0.5, 0, 0.5], ["O", "4i", 0, 0.1553, 0], ["O", "4j", 0, 0.342, 0.5], ["O", "8o", 0.2466, 0, 0.2461]], "relaxed_in": "r²SCAN+U (U = 1.7 eV on Mn and 1.4 eV on Ti)", "starting_structure": "a calculated one, made by putting other elements into a structure from the Materials Project or the Crystallography Open Database and relaxing it with the learned potential PET-OMat"}, "values": {"electronic_permittivity": 4.51, "refractive_index": 2.12, "principal_refractive_indices": [2.1, 2.136, 2.137], "birefringence": 0.038, "reflectance_below_the_gap": 0.13, "electronic_polarisability_Å3_per_formula_unit": 23.8, "electronic_permittivity_tensor": [[4.57, 0, 0], [0, 4.41, 0], [0, 0, 4.56]], "born_charges_e": [{"site": "Sr1", "mean": 2.51, "tensor": [[2.44, 0, 0], [0, 2.72, 0], [0, 0, 2.37]]}, {"site": "Sr2", "mean": 2.47, "tensor": [[2.35, 0, 0], [0, 2.64, 0], [0, 0, 2.42]]}, {"site": "Mn", "mean": 4.85, "tensor": [[5.37, 0, 0], [0, 3.82, 0], [0, 0, 5.35]]}, {"site": "Ti", "mean": 6.49, "tensor": [[7.16, 0, 0], [0, 5.12, 0], [0, 0, 7.18]]}, {"site": "O1", "mean": -2.39, "tensor": [[-1.83, 0, 0], [0, -3.51, 0], [0, 0, -1.83]]}, {"site": "O2", "mean": -2.62, "tensor": [[-2.08, 0, 0], [0, -3.7, 0], [0, 0, -2.09]]}, {"site": "O3", "mean": -2.82, "tensor": [[-3.57, 0, -1.79], [0, -1.31, 0], [-1.79, 0, -3.57]]}]}, "ground_state": {"method": "r²SCAN+U", "program": "dft", "energy_above_hull_meV_per_atom": 0, "magnetic_order": "antiferromagnetic"}, "run_times": {"this_property": ["HSE06 single point (28 atoms, 12 k-points, spin-polarised): 41 s on 16 vCPUs (AMD EPYC).", "HSE06 DFPT permittivity and Born charges with their ground state (28 atoms, 12 k-points, further k-points of its own for the field's response, spin-polarised): 6.5 min on 32 vCPUs (AMD EPYC).", "Together these used 3.6 vCPU-hours."]}}